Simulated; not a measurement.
{"formula": "Co(OH)2", "space_group": "C2/m", "property": "relaxed structure and formation energy", "method": {"name": "r²SCAN+U+rVV10 (U = 2.3 eV on Co)", "program": "dft", "known_error": "On oxides and halides with a U in our tests, it missed measured formation enthalpies by 0.03 eV per atom and volumes by 2% on average. Its competing phases and elements may have used any of our builds. Put on one zero, their energies agreed within 0.13 meV per atom in nine of ten, but about one magnetic run in fifty ended in another state."}, "notes": ["A learned potential took the relaxation's first steps, and DFT finished it. No distortion of lower symmetry was looked for, except any that an order of spins or orbitals brings, so the crystal may be unstable against one.", "The hull is built from a list of measured and predicted phases of these elements, in the same method. Most of those were relaxed by a learned potential and then loosely by DFT, which in a few left the potential's cell as it was.", "The energies of the metals with a U, and of O₂, F₂ and Cl₂, each have a shift that is fitted to measured formation enthalpies.", "The formation energy leaves out zero-point energy, which matters with so much hydrogen.", "The formation energy is relative to Co's fitted energy, O₂'s fitted energy and H₂ molecules.", "Its gap is called direct or indirect in the zone of the magnetic cell, which is twice as large as the crystal's primitive cell and folds its bands.", "In our tests on oxides, the gap in r²SCAN with a U missed measured ones by 0.5 eV on average, and was about as often too wide as too narrow.", "r²SCAN+U+rVV10 can choose the wrong magnetic order, or give one to a crystal that really has none."], "caution": "Some of these results are doubtful; see the notes after them.", "structure": {"cell": {"a": 5.472, "b": 3.15, "c": 5.116, "beta": 112.54}, "sites": [["Co", "2a", 0, 0, 0], ["O", "4i", 0.259, 0, 0.7773], ["H", "4i", 0.1918, 0, 0.5736]], "relaxed_in": "r²SCAN+U+rVV10 (U = 2.3 eV on Co)", "before_relaxation": {"source": "a calculated one from the Materials Project", "space_group": "C2/m", "cell": {"a": 5.566, "b": 3.194, "c": 5.317, "beta": 112.27}, "sites": [["Co", "2a", 0, 0, 0], ["O", "4i", 0.2616, 0, 0.7872], ["H", "4i", 0.1959, 0, 0.5896]]}}, "values": {"formation_energy_eV_per_atom": -1.14, "energy_above_hull_meV_per_atom": 12, "band_gap_eV": 2.97, "gap_is_direct": true, "least_direct_gap_eV": 2.97, "density_g_per_cm3": 3.79, "volume_Å3_per_atom": 8.14, "magnetic_order": "antiferromagnetic", "kind_of_order_is_decided_in_this_method": true, "net_moment_μB_per_formula_unit": 0.0, "dimensions_of_bonding": 2, "is_polar": false, "nearest_neighbours_Å": {"O–H": 0.96, "Co–O": 2.09}, "neighbours": {"Co": "6 O (4 at 2.09 and 2 at 2.13 Å) [CoO₆ octahedron, angles 82 to 98°]", "O": "1 H at 0.96 Å and 3 Co (2 at 2.09 and 1 at 2.13 Å)", "H": "1 O at 0.96 Å, facing 1 O at 2.43 Å (O–H···O 131°)"}, "shortest_distances_of_other_pairs_Å": {"Co–Co": 3.15}, "lowest_mixture_of_other_formulas": [{"formula": "H2O", "space_group": "R-3", "share_of_atoms": 0.6, "formation_energy_eV_per_atom": -1.085, "structure_is_from": "the Materials Project"}, {"formula": "CoO", "space_group": "Fm-3m", "share_of_atoms": 0.4, "formation_energy_eV_per_atom": -1.216, "structure_is_from": "the Materials Project"}], "energy_above_that_mixture_meV_per_atom": -2}, "measured": ["Measured on Co(OH)2 (β, C6 type, P-3m1): density 3.81 g/cm³.", "Measured on Co(OH)2 (phase not stated): formation enthalpy -129.3 kcal/mol, or -1.121 eV/atom (298 K, blue precipitate).", "Measured on Co(OH)2 (P-3m1): formation enthalpy -539.7 kJ/mol, or -1.119 eV/atom (298 K, pink form).", "Measured on Co(OH)2 (P-3m1): formation enthalpy -1.12 eV/atom (298 K)."], "notes_on_the_results": {"notes": ["Through its 6 O, Co shares edges with 6 Co.", "The strongest bonds, judged by their lengths, form layers, and the shortest contact between those is H–H at 1.94 Å. Between atoms other than H it is O–O at 3.15 Å.", "The crystal lies 12 meV per atom above another structure of this formula, in space group C2/m too but with its atoms arranged differently. That structure has a formation energy of −1.151 eV per atom and 7.9 Å³ per atom, and is listed with 5 atoms in its primitive cell. On its own mesh of k-points, that structure's gap is 3.0 eV in r²SCAN+U+rVV10 (a full calculation may find another magnetic order, and a gap that differs by about 1 eV).", "Occupations of the d shells' natural orbitals, out of 1 for each spin, with U = 2.3 eV on Co: Co, majority 1.00 × 5 and minority 0.99 × 2, 0.12, 0.10, 0.03.", "The electrons with a U may settle in several states, and this is the lowest that a search found in this cell."]}, "run_times": {"relaxation_and_ground_state": ["The learned potential PET-OMat, first guess at the structure, which DFT may not use (5 atoms): 9 s on 4 vCPUs (AMD EPYC).", "r²SCAN+U+rVV10 single point, 15 runs: from 4 s (10 atoms, 72 k-points, spin-polarised, light settings) to 11 s (10 atoms, 120 k-points, spin-polarised, light settings) on 4 vCPUs (Intel Xeon), summing to 2.0 min.", "r²SCAN+U+rVV10 single point, 2 runs (20 atoms, spin-polarised, light settings): 7 s (60 k-points) and 9 s (64 k-points) on 16 vCPUs (Intel Xeon).", "r²SCAN+U+rVV10 search for the lowest filling of the orbitals, 2 runs (spin-polarised, light settings): 7 s (10 atoms, 50 k-points) and 21 s (5 atoms, 64 k-points) on 4 vCPUs (Intel Xeon).", "r²SCAN+U+rVV10 relaxation (5 atoms, 196 k-points, spin-polarised, 10 steps): 27 s on 4 vCPUs (Intel Xeon).", "r²SCAN+U+rVV10 relaxation, 3 runs (spin-polarised, 2 steps): from 10 s (10 atoms, 480 k-points) to 19 s (5 atoms, 980 k-points) on 16 vCPUs (Intel Xeon), summing to 45 s.", "r²SCAN+U+rVV10 single point with band energies, 2 runs (10 atoms, 480 k-points, spin-polarised): 8 s (bands at 215 k-points) and 8 s (bands at 5 k-points) on 16 vCPUs (Intel Xeon).", "Together these used 33 vCPU-minutes."]}}